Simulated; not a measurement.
{"formula": "ZrBr", "space_group": "R-3m", "property": "Seebeck coefficient against doping and temperature", "of": {"carriers": "electrons"}, "method": {"name": "Boltzmann equation at a constant relaxation time, on HSE06's bands with spin–orbit coupling, as our own script fitted them to its levels and r²SCAN's", "program": "The DFT code and BoltzTraP2 26.3.1", "known_error": "In our tests on five undoped semimetals at 300 K, it had the wrong sign in two, and missed the measured coefficients by 8 to 79 μV/K, while it gave another, Fe₂VAl, a false gap of about 1 eV. In later tests with the DFT code on ScAs and WSi₂, whose bands overlap by over 1 eV, it had the right signs, and missed their small coefficients by up to 7 μV/K. In our tests on 16 doped crystals with gaps under 1 eV in r²SCAN, it missed 66 measured coefficients by 20 μV/K in the median, and nine in ten by under 70. Our checks add no k-points between the lines that a note describes, so a value can occasionally be off by several times what they show, above all where many bands cross near an edge, as in a supercell."}, "notes": ["Each mass is that of one parabolic band with as many electrons and the same conductivity or Seebeck coefficient. Those are of the electrons alone, and count the undoped crystal's own among them.", "While one sign of carrier conducts, the coefficient depends on how the relaxation time changes with energy, and not on its length. The second set of values has scattering in proportion to the density of states, which in doped crystals missed measurements by more, nearly always falling short, and sometimes had the wrong sign.", "Doping only moves the Fermi level in the static crystal's bands, which is crude at 10²¹ per cm³. Phonon drag and polarons are left out, and whether the crystal can be so doped or so heated isn't calculated."], "caution": "Some of these results are doubtful; see the notes after them.", "structure": {"cell": {"a": 3.516, "c": 28.12}, "sites": [["Zr", "6c", 0, 0, 0.2082], ["Br", "6c", 0, 0, 0.3915]], "relaxed_in": "r²SCAN+rVV10", "starting_structure": "a measured one from the Crystallography Open Database"}, "values": {"net_doping_per_cm3": [1e+18, 1e+19, 1e+20, 1e+21], "seebeck_coefficient_microvolt_per_K": {"300 K": [48, -53, -315, -149], "600 K": [14, 5, -90, -189], "900 K": [-1, -5, -43, -182]}, "seebeck_coefficient_with_scattering_by_density_of_states_microvolt_per_K": {"300 K": [290, 282, -120, -158], "600 K": [183, 184, 179, -120], "900 K": [144, 145, 148, 12]}, "seebeck_coefficient_by_axis_microvolt_per_K": {"a": {"300 K": [52, -48, -316, -150], "600 K": [17, 7, -88, -189], "900 K": [1, -3, -40, -182]}, "c": {"300 K": [-267, -314, -292, -110], "600 K": [null, null, -285, -173], "900 K": [null, null, null, -218]}}, "conductivity_over_relaxation_time_1e18_per_ohm_m_s": {"300 K": [0.6, 0.57, 1.5, 15], "600 K": [4.4, 4.3, 4.3, 16], "900 K": [9.4, 9.4, 9.2, 18]}, "conductivity_over_relaxation_time_by_axis_1e18_per_ohm_m_s": {"a": {"300 K": [0.89, 0.84, 2.2, 21], "600 K": [6.5, 6.5, 6.4, 23], "900 K": [14, 14, 14, 26]}, "c": {"300 K": [0.026, 0.032, 0.13, 1.0], "600 K": [null, null, 0.17, 0.92], "900 K": [null, null, null, 0.94]}}, "undoped_seebeck_coefficient_microvolt_per_K": {"300 K": 58, "600 K": 15, "900 K": -1}, "undoped_seebeck_coefficient_with_scattering_by_density_of_states_microvolt_per_K": {"300 K": 289, "600 K": 183, "900 K": 144}, "undoped_seebeck_coefficient_by_axis_microvolt_per_K": {"a": {"300 K": 63, "600 K": 18, "900 K": 1}, "c": {"300 K": -260, "600 K": null, "900 K": null}}, "undoped_conductivity_over_relaxation_time_1e18_per_ohm_m_s": {"300 K": 0.61, "600 K": 4.4, "900 K": 9.4}, "undoped_conductivity_over_relaxation_time_by_axis_1e18_per_ohm_m_s": {"a": {"300 K": 0.9, "600 K": 6.5, "900 K": 14}, "c": {"300 K": 0.026, "600 K": null, "900 K": null}}, "undoped_carriers_of_each_sign_per_cm3": {"300 K": 1.4e+19, "600 K": 9.1e+19, "900 K": 1.9e+20}, "fermi_level_above_the_conduction_band_bottom_eV": {"300 K": [-0.1, -0.09, -0.05, 0.03], "600 K": [-0.14, -0.13, -0.11, 0.01], "900 K": [-0.18, -0.17, -0.15, -0.03]}, "conductivity_mass_in_electron_masses": {"300 K": [2.0, 2.0, 2.0, 1.9], "600 K": [1.9, 1.9, 1.9, 1.8], "900 K": [1.8, 1.8, 1.8, 1.8]}, "seebeck_mass_in_electron_masses": {"300 K": [7.1, 7.1, 7.0, 6.1], "600 K": [5.2, 5.2, 5.2, 4.8], "900 K": [4.3, 4.3, 4.3, 4.0]}, "highest_power_factor_over_relaxation_time_1e10_W_per_m_K2_s": {"300 K": 33, "600 K": 57, "900 K": 59}, "doping_at_that_power_factor_per_cm3": {"300 K": 8e+20, "600 K": 1e+21, "900 K": 1e+21}, "seebeck_coefficient_at_that_power_factor_microvolt_per_K": {"300 K": -166, "600 K": -189, "900 K": -182}, "gap_of_these_bands_eV": 0.13}, "ground_state": {"method": "r²SCAN+rVV10", "program": "dft", "energy_above_hull_meV_per_atom": 0, "magnetic_order": "none"}, "notes_on_the_results": {"notes": ["The bands are r²SCAN's, corrected by a fit to HSE06's own levels at 61 k-points. Near the edges the fit misses a point that is left out of it by about 4 meV, on average.", "The bands have a gap of 0.13 eV, against a gap of 0.02 eV in r²SCAN with spin–orbit coupling. A narrow gap or an overlap can change much with the method, and these results with it.", "Within 0.3 eV of their bottom, the conduction bands have minima at a point near k = (0.05, 0.04, 1.48) (one valley) and at the zone-boundary point k = (0.5, 0, 0.5) (3 valleys). Here k is in the reciprocal axes of the conventional cell. Valleys with a barrier of under 15 meV between them count as one. Where two bands cross, the interpolation can make the crossing look like a valley.", "The sums count the calculated bands' states within 1.2 eV of the band edges, with BoltzTraP2's limit on the Fermi function's argument (fd._FD_XMAX) set to 60. For the second set, our script finds the mean squared velocity at each energy in bins of 0.005 meV, on up to eight randomly shifted k-meshes.", "BoltzTraP2 interpolated the bands from 532 k-points that symmetry leaves distinct, and misses further points near the edges by about 1 meV. The crystal's lattice planes lie up to 9.4 Å apart, so each k-point near a band edge was put on a line of 12 across the zone, at right angles to those planes. As a check, the sums were repeated with lines of half as many, and with a Fourier series that is smoother from one line to the next, and on a coarser mesh of the interpolated bands, each time with other random shifts. That changes the given tables of Seebeck coefficients and conductivities by 1% or less, with a coefficient's size taken as at least 86 μV/K and at most 500. The values along an axis are null wherever it conducts under 2% as well as the best, since the fit's errors of a few meV can exceed the bands' own dispersion along it.", "If the real crystal has a gap, even HSE06 may leave it too narrow or closed, since the structure was relaxed without one, which can move the bonds that set it.", "The undoped crystal's own electrons and holes change the coefficient by 10 μV/K or more up to 10²⁰ per cm³ at 300 K, up to 10²¹ at 600 K and up to 10²¹ at 900 K, and the second set's often at heavier doping and lower temperature too. Those values, of which some even have their sign reversed, hang on the gap, and on giving electrons and holes the same relaxation time.", "The undoped values hang on the gap, and the coefficient above all on the assumption that electrons and holes have the same relaxation time. At 900 K the two sets disagree even in its sign, so the bands alone don't settle it.", "The values without an axis are for grains of all orientations side by side. It can conduct under 5% as well along c as it does at best, so the coefficient there is of little use, and a few carriers of the other sign can set it.", "The highest power factor is sought among the dopings of 10¹⁷ to 10²¹ per cm³ that give the coefficient the carriers' own sign, and leave the Fermi level within 0.5 eV of the gap. At 600 and 900 K it is still rising at one of those limits.", "The remaining notes are on the crystal's structure and ground state.", "The ground state's bands, in r²SCAN+rVV10, touch or overlap only slightly, and that functional can close a real gap."]}, "run_times": {"this_property": ["r²SCAN single point, 2 runs (4 atoms): 3 s (100 k-points) and 14 s (2,700 k-points) on 4 vCPUs (Intel Xeon).", "r²SCAN single point with band energies, 2 runs (4 atoms, 578 k-points): 7 s (bands at 36 k-points) and 17 s (bands at 267 k-points) on 4 vCPUs (Intel Xeon).", "r²SCAN single point with band energies (4 atoms, 578 k-points, bands at 776 k-points): 8 s on 16 vCPUs (AMD EPYC).", "r²SCAN+SOC single point with band energies, 5 runs (4 atoms, 675 k-points): from 7 s (bands at 14 k-points) to 13 s (bands at 147 k-points) on 16 vCPUs (AMD EPYC), summing to 50 s.", "Gaussian-process model of a hybrid's correction to the bands, 3 runs: 1 s each on 4 vCPUs (AMD EPYC), summing to 3 s.", "HSE06+SOC single point with band energies, 2 runs (4 atoms, 100 k-points, light settings): 47 s (bands at 27 k-points) and 51 s (bands at 20 k-points) on 16 vCPUs (AMD EPYC).", "r²SCAN+SOC single point with band energies, 2 runs (4 atoms, 675 k-points, bands at 133 k-points): 16 s each on 16 vCPUs (Intel Xeon).", "BoltzTraP2, band interpolation and Boltzmann transport, 4 runs (4 atoms, 5 bands): from 22 s (337 irreducible k-points) to 59 s (532 irreducible k-points) on 4 vCPUs (AMD EPYC), summing to 2.3 min.", "BoltzTraP2, band interpolation and search for valleys (4 atoms, 5 bands, 272 irreducible k-points): 8 s on 4 vCPUs (AMD EPYC).", "Together these used 63 vCPU-minutes."]}}